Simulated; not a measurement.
{"formula": "Ni2PdPt2", "space_group": "C2/m", "property": "orbital make-up of the electronic states", "method": {"name": "r²SCAN, with Löwdin's projections of the states", "program": "our DFT code", "known_error": "In our tests on 61 crystals, our DFT code and VASP agreed within 0.05 eV on a centre and 1 point on a share nine times in ten, but another choice of orbitals often changes a share by 10 to 60% of itself, and typically moves a centre by 0.1 eV, or by 0.3 for an early metal's d and 0.7 for a metal's p."}, "notes": ["Our DFT code projects the states on free atoms' orbitals, made orthogonal by Löwdin's method, and our own script averages over energy, so counts and shares are approximate.", "A shell's centre is the mean energy of the middle 80% of its filled states, over all its element's atoms, and its marks are the means around their 10% and 90% points. Its count includes its share of the bonds, so a formally empty shell has one too.", "Energies are from the Fermi level, and states are counted down to −12 eV. A shell may have gaps between its marks, so its centre is a mean and needn't be a level. Weight in a distant band can pull a mark far out, and the centre too.", "Densities of states are of both spins, and are converged to about 5%, except beside narrow peaks and in dips. Those at the Fermi level are averaged over about 0.1 eV, so beside a steep edge they take in its tail.", "The rest of the states lies in shells that aren't named, such as most elements' outer s, or in no orbital, as between the atoms. Most metals' empty p shells aren't projected on, so their neighbours' counts and shares take in part of that weight.", "These states are calculated without spin–orbit coupling, which would split Pt 5d.", "The remaining notes are on the crystal's structure and ground state.", "r²SCAN can give a metal moments that are too large, or that the real one lacks, and can choose the wrong order."], "structure": {"cell": {"a": 8.413, "b": 3.803, "c": 5.856, "beta": 133.52}, "sites": [["Ni", "4i", 0.4069, 0, 0.2117], ["Pd", "2a", 0, 0, 0], ["Pt", "4i", 0.2004, 0, 0.6156]], "relaxed_in": "r²SCAN", "starting_structure": "a calculated one from the Alexandria database"}, "values": {"filled_shells": {"Ni 3d": {"electrons_per_atom": 8.7, "centre_eV": -2.08, "lower_mark_eV": -4.3, "upper_mark_eV": -0.6}, "Pd 4d": {"electrons_per_atom": 9.3, "centre_eV": -3.23, "lower_mark_eV": -5.6, "upper_mark_eV": -0.9}, "Pt 5d": {"electrons_per_atom": 9.0, "centre_eV": -3.52, "lower_mark_eV": -5.8, "upper_mark_eV": -0.8}}, "states_at_the_fermi_level_per_eV_per_atom": 0.89, "mean_states_per_eV_per_atom_in_ranges_from_the_fermi_level": {"−1.5 to 0 eV": 1.6, "−0.3 to 0 eV": 0.99, "0 to 0.3 eV": 0.93, "0 to 1.5 eV": 0.61}, "shares_at_the_fermi_level_percent": {"Ni 3d": 49, "Pt 5d": 28, "Pd 4d": 13, "the rest": 9}, "states_at_the_fermi_level_per_eV_per_atom_of_its_element": {"Ni 3d": 1.1, "Pd 4d": 0.59, "Pt 5d": 0.64}}, "ground_state": {"method": "r²SCAN", "program": "our DFT code", "energy_above_hull_meV_per_atom": 49, "magnetic_order": "ferromagnetic"}, "notes_on_the_results": {"notes": ["Within 1.5 eV of the Fermi level the density of states, per eV and atom and averaged over about 0.1 eV, is highest (2.23) at −1.45 eV. Within 1.5 eV of the Fermi level it is lowest (0.27) at the upper end of that range."]}, "run_times": {"this_property": ["Our DFT code, r²SCAN single point with density of states (5 atoms, 11×11×11 k-mesh, 20×20×20 k-mesh for the density of states, spin-polarised): 95 s on 16 vCPUs (AMD EPYC)."]}}